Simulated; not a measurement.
{"series": "Guests as interstitials at the Σ5 (210)[001] symmetric tilt boundary of Al3Sc (L12)", "what_changes": "the guest", "about": "These values are gathered from the members' own records, and the series may have further members that aren't given here. A pair of members is compared in the methods that have both. The methods disagree on it if two put it in opposite orders, each by more than any stated margin, and it's otherwise too close to tell if one is within that margin. Signs are counted likewise. A percentage is null where the mean size is within the margin. Agreement between methods doesn't show that they're right.", "quantities": [{"quantity": "segregation energy, in eV: the guest's lowest form at the boundary less its lowest in the bulk, so negative where it's bound", "methods_and_checks": ["r²SCAN relaxations, from a learned potential's search, with the other methods as single points on those structures, scaled to their own lattices. They're at 0 K, with one guest in a small periodic cell. A guest is kept to its named sort of site, in the bulk too, though it may prefer another. In our tests on 6 cases in conducting compounds, twice the area moved the lowest segregation energy by 0.03 eV on average (3% of the mean size, and at most 0.05 eV), and the change in the work of separation by 0.02 eV on average (2% of the mean size, and at most 0.03 eV). Harder searches on other potentials found a form over 0.05 eV lower, in the bulk or at the boundary, in 1 of 20 random cases, and on the faces in 1 of 20. The wider cells were of NiAl, RuAl and TiN, the searches were in those, ZrN and TaN, and neither had a silicide or an antisite. An added guest in a conducting compound has many forms. Too few measurements could be compared to pass or fail our segregation energies in conducting compounds. Against the only one, a loosely measured free energy in NiAl, r²SCAN bound the guest too strongly, by 438% of the measured size."], "members": [{"member": "H as an interstitial", "r²SCAN": -0.47, "PBEsol": -0.46, "RPBE": -0.45}, {"member": "B as an interstitial", "r²SCAN": -0.89, "PBEsol": -0.97, "RPBE": -0.71}, {"member": "C as an interstitial", "r²SCAN": -0.41, "PBEsol": -0.37, "RPBE": -0.34}, {"member": "N as an interstitial", "r²SCAN": -0.75, "PBEsol": -0.64, "RPBE": -0.7}, {"member": "O as an interstitial", "r²SCAN": -0.72, "PBEsol": -0.69, "RPBE": -0.65}, {"member": "F as an interstitial", "r²SCAN": -1.07, "PBEsol": -1.13, "RPBE": -1.07}], "agreement": {"margin": 0.05, "all methods": {"on_each_member's_sign": {"agree": 6, "disagree": 0}, "on_each_pair's_order": {"agree": 13, "disagree": 0, "too_close_to_tell": 2}}, "PBEsol against r²SCAN": {"on_each_member's_sign": {"agree": 6, "disagree": 0}, "on_each_pair's_order": {"agree": 14, "disagree": 0, "too_close_to_tell": 1}, "mean_difference": 0.00833, "mean_absolute_difference_as_percent_of_the_mean_size": 7.7, "mean_absolute_difference_in_changes_between_members_as_percent_of_their_mean_size": 27.7}, "RPBE against r²SCAN": {"on_each_member's_sign": {"agree": 6, "disagree": 0}, "on_each_pair's_order": {"agree": 13, "disagree": 0, "too_close_to_tell": 2}, "mean_difference": 0.065, "mean_absolute_difference_as_percent_of_the_mean_size": 9.0, "mean_absolute_difference_in_changes_between_members_as_percent_of_their_mean_size": 23.3}}}, {"quantity": "change in the ideal work of separation, in eV for each guest, when the boundary is parted into two free faces, with the guest in its lowest form on or just under either face", "methods_and_checks": ["r²SCAN relaxations, from a learned potential's search, with the other methods as single points on those structures, scaled to their own lattices. They're at 0 K, with one guest in a small periodic cell. A guest is kept to its named sort of site, in the bulk too, though it may prefer another. In our tests on 6 cases in conducting compounds, twice the area moved the lowest segregation energy by 0.03 eV on average (3% of the mean size, and at most 0.05 eV), and the change in the work of separation by 0.02 eV on average (2% of the mean size, and at most 0.03 eV). Harder searches on other potentials found a form over 0.05 eV lower, in the bulk or at the boundary, in 1 of 20 random cases, and on the faces in 1 of 20. The wider cells were of NiAl, RuAl and TiN, the searches were in those, ZrN and TaN, and neither had a silicide or an antisite. An added guest in a conducting compound has many forms. Too few measurements could be compared to pass or fail our changes to cohesion in conducting compounds. r²SCAN had the right sign for 0 of 2 guests that mechanical tests find to strengthen NiAl's boundaries, or for 2 of 2 with the guest left where the cut finds it. No other compound was checked."], "members": [{"member": "H as an interstitial", "r²SCAN": -0.66, "PBEsol": -0.56, "RPBE": -0.6}, {"member": "B as an interstitial", "r²SCAN": -0.18, "PBEsol": 0.06, "RPBE": -0.18}, {"member": "C as an interstitial", "r²SCAN": -0.58, "PBEsol": -0.51, "RPBE": -0.58}, {"member": "N as an interstitial", "r²SCAN": -0.65, "PBEsol": -0.65, "RPBE": -0.61}, {"member": "O as an interstitial", "r²SCAN": -0.92, "PBEsol": -0.89, "RPBE": -1.02}, {"member": "F as an interstitial", "note": "In a form that counts on the faces, the pushed Al atom lies 4.1 Å from the guest. So they're nearly two separate defects, which may gain more by parting further than was allowed.", "r²SCAN": -1.74, "PBEsol": -1.53, "RPBE": -1.77}], "agreement": {"margin": 0.05, "all methods": {"on_each_member's_sign": {"agree": 5, "disagree": 1}, "on_each_pair's_order": {"agree": 12, "disagree": 0, "too_close_to_tell": 3}}, "PBEsol against r²SCAN": {"on_each_member's_sign": {"agree": 5, "disagree": 1}, "on_each_pair's_order": {"agree": 13, "disagree": 0, "too_close_to_tell": 2}, "mean_difference": 0.108, "mean_absolute_difference_as_percent_of_the_mean_size": 13.7, "mean_absolute_difference_in_changes_between_members_as_percent_of_their_mean_size": 20.0}, "RPBE against r²SCAN": {"on_each_member's_sign": {"agree": 6, "disagree": 0}, "on_each_pair's_order": {"agree": 12, "disagree": 0, "too_close_to_tell": 3}, "mean_difference": -0.005, "mean_absolute_difference_as_percent_of_the_mean_size": 4.9, "mean_absolute_difference_in_changes_between_members_as_percent_of_their_mean_size": 11.4}}}]}